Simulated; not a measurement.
{"formula": "Mn2Ni9Ge", "space_group": "P4/mmm", "property": "orbital make-up of the electronic states", "method": {"name": "r²SCAN, with Löwdin's projections of the states", "program": "our DFT code", "known_error": "In our tests on 61 crystals, our DFT code and VASP agreed within 0.05 eV on a centre and 1 point on a share nine times in ten, but another choice of orbitals often changes a share by 10 to 60% of itself, and typically moves a centre by 0.1 eV, or by 0.3 for an early metal's d and 0.7 for a metal's p."}, "notes": ["Our DFT code projects the states on free atoms' orbitals, made orthogonal by Löwdin's method, and our own script averages over energy, so counts and shares are approximate.", "A shell's centre is the mean energy of the middle 80% of its filled states, over all its element's atoms, and its marks are the means around their 10% and 90% points. Its count includes its share of the bonds, so a formally empty shell has one too.", "Energies are from the Fermi level, and states are counted down to −12 eV, or −17 for Ge 4s and Ge 4p. A shell may have gaps between its marks, so its centre is a mean and needn't be a level. Weight in a distant band can pull a mark far out, and the centre too.", "Densities of states are of both spins, and are converged to about 5%, except beside narrow peaks and in dips. Those at the Fermi level are averaged over about 0.1 eV, so beside a steep edge they take in its tail.", "The rest of the states lies in shells that aren't named, such as most elements' outer s, or in no orbital, as between the atoms. Most metals' empty p shells aren't projected on, so their neighbours' counts and shares take in part of that weight.", "The remaining notes are on the crystal's structure and ground state.", "r²SCAN can give a metal moments that are too large, or that the real one lacks, and can choose the wrong order."], "structure": {"cell": {"a": 3.553, "c": 10.592}, "sites": [["Mn", "2g", 0, 0, 0.3336], ["Ni", "1c", 0.5, 0.5, 0], ["Ni", "2e", 0, 0.5, 0.5], ["Ni", "2h", 0.5, 0.5, 0.3313], ["Ni", "4i", 0, 0.5, 0.1649], ["Ge", "1a", 0, 0, 0]], "relaxed_in": "r²SCAN", "starting_structure": "a calculated one from the Alexandria database"}, "values": {"filled_shells": {"Mn 3d": {"electrons_per_atom": 5.7, "centre_eV": -2.62, "lower_mark_eV": -4.6, "upper_mark_eV": -0.8}, "Ni 3d": {"electrons_per_atom": 8.8, "centre_eV": -2.17, "lower_mark_eV": -4.1, "upper_mark_eV": -0.8}, "Ge 4s": {"electrons_per_atom": 1.5, "centre_eV": -9.9, "lower_mark_eV": -11.8, "upper_mark_eV": -3.5}, "Ge 4p": {"electrons_per_atom": 3.2, "centre_eV": -4.97, "lower_mark_eV": -7.3, "upper_mark_eV": -1.8}}, "states_at_the_fermi_level_per_eV_per_atom": 0.51, "mean_states_per_eV_per_atom_in_ranges_from_the_fermi_level": {"−1.5 to 0 eV": 1.78, "−0.3 to 0 eV": 0.53, "0 to 0.3 eV": 0.59, "0 to 1.5 eV": 0.46}, "shares_at_the_fermi_level_percent": {"Ni 3d": 76, "Mn 3d": 6, "Ge 4p": 4, "Ge 4s": 1, "the rest": 14}, "states_at_the_fermi_level_per_eV_per_atom_of_its_element": {"Mn 3d": 0.19, "Ni 3d": 0.51, "Ge 4s": 0.043, "Ge 4p": 0.22}}, "ground_state": {"method": "r²SCAN", "program": "our DFT code", "energy_above_hull_meV_per_atom": 6, "magnetic_order": "ferromagnetic"}, "notes_on_the_results": {"notes": ["Within 1.5 eV of the Fermi level the density of states, per eV and atom and averaged over about 0.1 eV, is highest (3.07) at −0.95 eV. Within 1.5 eV of the Fermi level it is lowest (0.27) at +0.80 eV."]}, "run_times": {"this_property": ["Our DFT code, r²SCAN single point with density of states (12 atoms, 400 k-points, 2,527-point k-mesh for the density of states, spin-polarised): 66 s on 16 vCPUs (AMD EPYC)."]}}